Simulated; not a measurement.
{"formula": "Al2SiTe", "space_group": "I-42d", "property": "point defect", "of": {"defect": "F on Te's site"}, "method": {"name": "DD-RSH-CAM supercell at one k-point, with the atoms held where r²SCAN+rVV10 left them after a search in PBEsol, and corrected for its size", "program": "VASP 6.6.1, with our DFT code for the band gap and the permittivities, and pydefect 0.10.1 for the correction", "known_error": "Seventeen donors' levels were 0.19 eV from measured ones on average, but the six deeper than 0.1 eV were 0.4 off and the worst 1.7."}, "notes": ["Charges from +1 to −1 were calculated, in a supercell of 48 atoms whose images lie 11.1 Å apart. There, at one mean-value k-point, away from Γ, VASP relaxed eleven defect structures with PBEsol, and then, with r²SCAN+rVV10, the best at each charge that the defect held. A relaxation stops, often at its first step in the second functional, once it is predicted to gain under 4 meV more in the first or 8 meV in the second, and that gain is counted. One that runs out of steps may have up to 50 meV left. The size correction (after Kumagai and Oba) uses a static permittivity of 11.5 to 12.1 by axis.", "Only the nearest neighbours are listed, so longer bonds may be left out.", "The remaining notes are on the crystal's structure and ground state.", "The gap in r²SCAN+rVV10 is typically 20 to 30% too narrow, by our tests.", "With spin–orbit coupling a gap in r²SCAN+rVV10 is usually too narrow, so it needn't be nearer the real one than the gap without."], "structure": {"cell": {"a": 5.941, "c": 11.883}, "sites": [["Al", "8d", 0.2047, 0.25, 0.125], ["Si", "4a", 0, 0, 0], ["Te", "4b", 0, 0, 0.5]], "relaxed_in": "r²SCAN+rVV10", "starting_structure": "a calculated one from the Alexandria database"}, "values": {"host_band_gap_eV": 1.65, "stable_charges": [1, -1], "transition_levels": [{"charges": "+1/-1", "above_valence_band_eV": 1.12, "below_conduction_band_eV": 0.53}]}, "ground_state": {"method": "r²SCAN+rVV10", "program": "our DFT code", "energy_above_hull_meV_per_atom": 41, "magnetic_order": "none"}, "notes_on_the_results": {"notes": ["VASP then ran DD-RSH-CAM on three of the defect's structures and on the perfect cell, with the atoms held. Those are the states that were stable in r²SCAN or might become so, and the hybrid hasn't tested any other charge. The valence-band top is the perfect cell's highest level, moved by r²SCAN's step from its k-point to the true top, and the gap of 1.6 eV is DD-RSH-CAM's by our DFT code. These values leave out spin–orbit coupling, which narrows the ground state's gap by 0.12 eV. DD-RSH-CAM's share of exact exchange falls from 100% at short range to 10% at long range, which is the inverse of the crystal's electronic permittivity, and is half way between at 0.4 Å.", "As the Fermi level rises through the gap, the defect's charge goes from +1 to −1. (+1/−1) lies 1.12 eV above the valence-band top and 0.53 eV below the conduction-band bottom. It takes more than one electron at once (negative U), and there the charge 0 lies 0.11 eV higher.", "Counting from the valence-band top, the study from r²SCAN+rVV10's energies, in HSE06's gap of 1.6 eV, has (+1/−1) at 1.01 eV. That puts (+1/−1) 0.57 eV below HSE06's conduction-band bottom.", "At a charge of +1, it has 2 Al at 1.91 Å, where Te had 4 Al at 2.74 Å (of which 2 Al are now 3.89 to 3.94 Å away), and lies 1.1 Å off the site. At a charge of −1, it has 2 Al at 1.89 Å, where Te had 4 Al at 2.74 Å (of which 2 Al are now 3.28 to 3.41 Å away), and lies 1.3 Å off the site, and 2 Al atoms have moved 0.6 to 0.8 Å towards the defect's site."]}, "run_times": {"this_property": ["Our DFT code, r²SCAN DFPT permittivity and Born charges with their ground state (8 atoms, 147 k-points, 8×8×8 k-mesh for the density and further k-points of its own for the field's response): 3.1 min on 4 vCPUs (AMD EPYC 7R32).", "Our DFT code, RPA@r²SCAN dielectric matrix at one q-point with its ground state (8 atoms, 4 k-points, 875 empty bands, 150 eV screening cutoff): 17 s on 16 vCPUs (AMD EPYC).", "Our DFT code, DD-RSH-CAM single point (8 atoms, 75 k-points): 36 s on 16 vCPUs (AMD EPYC).", "Our DFT code, DD-RSH-CAM's screened stand-in single point with band energies (8 atoms, 75 k-points, bands at 3 k-points): 67 s on 16 vCPUs (AMD EPYC).", "Our DFT code, r²SCAN single point, 2 runs (8 atoms): 4 s (75 k-points) and 9 s (200 k-points) on 4 vCPUs.", "Our DFT code, r²SCAN single point with band energies, 3 runs (8 atoms, 75 k-points): from 5 s (bands at 6 k-points) to 8 s (bands at 22 k-points) on 4 vCPUs, summing to 20 s.", "Our DFT code, HSE06 single point with band energies (8 atoms, 75 k-points, bands at 3 k-points): 58 s on 16 vCPUs (AMD EPYC).", "Our DFT code, r²SCAN single point with band energies (8 atoms, 5×5×5 k-mesh, bands at 4 k-points): 7 s on 4 vCPUs (AMD EPYC).", "Our DFT code, r²SCAN DFPT Γ-point phonons, permittivity and Born charges with their ground state (8 atoms, 147 k-points, 8×8×8 k-mesh for the density and further k-points of its own for the field's response): 28 s on 16 vCPUs (AMD EPYC).", "pydefect, finite-size charge corrections, 12 runs: 2 to 3 s each on 4 vCPUs, summing to 28 s.", "Its runs, timed or not, include those on the perfect crystal, and the semilocal search for the defect's structures."]}}